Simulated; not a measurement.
{"formula": "HfNiSn", "space_group": "F-43m", "property": "point defect", "of": {"defect": "C on Sn's site"}, "method": {"name": "HSE06 supercell at one k-point, with the atoms held where r²SCAN left them after a search in PBEsol, and corrected for its size", "program": "VASP 6.6.1, with our DFT code for the band gap and the permittivities, and pydefect 0.10.1 for the correction"}, "notes": ["An electron that might trap itself beside it wasn't sought. Only the nearest neighbours are listed, so longer bonds may be left out.", "The remaining notes are on the crystal's structure and ground state.", "In an intermetallic compound, boride, carbide or silicide of a transition metal, the gap in r²SCAN can be too wide as well as too narrow."], "caution": "The crystal's structure or ground state is in some doubt; see the notes after the results.", "structure": {"cell": {"a": 6.077}, "sites": [["Hf", "4a", 0, 0, 0], ["Ni", "4c", 0.25, 0.25, 0.25], ["Sn", "4b", 0.5, 0.5, 0.5]], "relaxed_in": "r²SCAN", "starting_structure": "a calculated one from the Materials Project"}, "values": {"host_band_gap_eV": 0.46, "stable_charges": [0], "transition_levels": []}, "ground_state": {"method": "r²SCAN", "program": "our DFT code", "energy_above_hull_meV_per_atom": 0, "magnetic_order": "none"}, "notes_on_the_results": {"notes": ["Charges from +2 to −2 were calculated, in a supercell of 48 atoms whose images lie 10.5 Å apart. There, at one mean-value k-point, away from Γ, VASP relaxed 18 defect structures with PBEsol, and then, with r²SCAN, the best at each charge that the defect held. A relaxation stops, often at its first step in the second functional, once it is predicted to gain under 4 meV more in the first or 8 meV in the second, and that gain is counted. One that runs out of steps may have up to 50 meV left. The size correction (after Kumagai and Oba) uses a static permittivity of 23.", "VASP then ran HSE06 on three of the defect's structures and on the perfect cell, with the atoms held. Those are the states that were stable in r²SCAN or might become so, and the hybrid hasn't tested any other charge. The valence-band top is the perfect cell's highest level, moved by r²SCAN's step from its k-point to the true top, and the gap of 0.5 eV is HSE06's by our DFT code. These values leave out spin–orbit coupling, which narrows the ground state's gap by 0.07 eV.", "The defect is neutral at every Fermi level, with no level found in the gap. No positive state was found to be stable in the gap (though the crossing (+1/0) lies only 0.08 eV inside the valence band). No negative state was found to be stable in the gap.", "Counting from the valence-band top, the study from r²SCAN's energies, in the same gap, has no level in the gap.", "At a charge of 0, it has 3 Ni at 2.36 to 2.41 Å and 3 Hf at 2.56 to 2.62 Å, where Sn had 4 Ni at 2.63 Å and 6 Hf at 3.04 Å (of which 3 Hf are now 3.27 to 3.32 Å away and 1 Ni is now 3.20 Å away), and lies 0.6 Å off the site.", "The remaining notes are on the crystal's structure and ground state.", "Learned potentials relaxed some other structures of this formula and put them higher, and DFT didn't calculate them, so one may still be lower."], "on_the_method": {"known_error": "This sort of defect wasn't checked systematically, but donors' levels deeper than 0.1 eV were 0.3 eV from measured ones on average, and anion vacancies' 0.5 eV."}}, "run_times": {"this_property": ["Our DFT code, r²SCAN single point (3 atoms, 6×6×6 k-mesh): 5 s on 4 vCPUs (AMD EPYC).", "Our DFT code, HSE06 single point with band energies (3 atoms, 7×7×7 k-mesh, bands at 2 k-points): 20 s on 16 vCPUs (AMD EPYC).", "Our DFT code, r²SCAN single point with band energies (3 atoms, 7×7×7 k-mesh, bands at 4 k-points): 5 s on 4 vCPUs (AMD EPYC).", "Our DFT code, r²SCAN DFPT Γ-point phonons, permittivity and Born charges with their ground state (3 atoms, 7×7×7 k-mesh, further k-points of its own for the field's response): 38 s on 4 vCPUs (Intel Xeon Platinum 8259CL).", "pydefect, finite-size charge corrections, 19 runs: 1 to 2 s each on 4 vCPUs (AMD EPYC), summing to 37 s.", "Its runs, timed or not, include those on the perfect crystal, and the semilocal search for the defect's structures."]}}